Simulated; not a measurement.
{"formula": "Ba4Ti11O26", "space_group": "P1", "property": "surface energy and band edges", "of": {"face": "(1 0 0)", "terminations": ["Ba, with half a plane of O at 0.26 Å and O at 0.68 Å beneath it as cut", "half a plane of O, with TiO at 0.49 Å beneath it as cut"]}, "method": {"name": "r²SCAN on a slab", "program": "dft"}, "notes": ["The cut isn't flat, but goes round some atoms.", "The cut breaks 12.8 Ba–O (2.62 to 3.28 Å) and 8.9 Ti–O (1.90 to 2.18 Å) bonds per nm², for the two new faces together.", "The slab's two sides differ, so its energy and stress are their means, and any pair of numbers is in the order of the terminations.", "The slab is bare and stoichiometric. A learned potential (PET-OMat) chose its cut.", "The remaining notes are on the crystal's structure and ground state.", "In a wide-gap oxide of Ti, V, Nb, Ta, Mo or W, the gap in r²SCAN is typically 0 to 15% below the measured edge of absorption, by our tests."], "caution": "Some of these results are doubtful; see the notes after them.", "values": {"mean_surface_energy_J_per_m2": null, "ionisation_energy_eV": null, "electron_affinity_eV": null}, "structure": {"cell": {"a": 7.769, "b": 7.886, "c": 9.938, "alpha": 91.8, "beta": 113.01, "gamma": 104.22}, "sites": [["Ba", "1a", 0, 0, 0], ["Ba", "1a", 0.1627, 0.798, 0.4339], ["Ba", "1a", 0.5135, 0.9904, 0.0004], ["Ba", "1a", 0.6832, 0.7987, 0.4357], ["Ti", "1a", 0.041, 0.5591, 0.7904], ["Ti", "1a", 0.1557, 0.2394, 0.6748], ["Ti", "1a", 0.2349, 0.6603, 0.127], ["Ti", "1a", 0.3424, 0.4285, 0.4612], ["Ti", "1a", 0.3741, 0.3995, 0.0114], ["Ti", "1a", 0.4549, 0.1422, 0.3256], ["Ti", "1a", 0.5479, 0.5709, 0.7954], ["Ti", "1a", 0.6503, 0.2376, 0.6721], ["Ti", "1a", 0.843, 0.4253, 0.4583], ["Ti", "1a", 0.8507, 0.4028, 0.0109], ["Ti", "1a", 0.9528, 0.1406, 0.3227], ["O", "1a", 0.0328, 0.0519, 0.5282], ["O", "1a", 0.0934, 0.3872, 0.4763], ["O", "1a", 0.1059, 0.4229, 0.9874], ["O", "1a", 0.1617, 0.7554, 0.9326], ["O", "1a", 0.2218, 0.1618, 0.8493], ["O", "1a", 0.2239, 0.1773, 0.3409], ["O", "1a", 0.2826, 0.4999, 0.803], ["O", "1a", 0.3049, 0.5651, 0.3143], ["O", "1a", 0.3487, 0.9048, 0.2291], ["O", "1a", 0.3955, 0.2408, 0.1456], ["O", "1a", 0.4095, 0.3001, 0.6545], ["O", "1a", 0.4582, 0.6211, 0.115], ["O", "1a", 0.4684, 0.6308, 0.6014], ["O", "1a", 0.5314, 0.0482, 0.524], ["O", "1a", 0.5847, 0.3776, 0.4704], ["O", "1a", 0.5935, 0.4145, 0.9676], ["O", "1a", 0.6493, 0.78, 0.89], ["O", "1a", 0.7216, 0.1649, 0.8478], ["O", "1a", 0.7217, 0.1772, 0.3461], ["O", "1a", 0.7829, 0.4999, 0.8015], ["O", "1a", 0.812, 0.5632, 0.3306], ["O", "1a", 0.8547, 0.9266, 0.2346], ["O", "1a", 0.8853, 0.2496, 0.1446], ["O", "1a", 0.9158, 0.3058, 0.6661], ["O", "1a", 0.973, 0.6416, 0.6161], ["O", "1a", 0.982, 0.6253, 0.115]], "relaxed_in": "r²SCAN", "starting_structure": "a calculated one from the Materials Project", "slab": {"atoms": 123, "thickness_A": 20.6, "surface_cell": {"a": 7.89, "b": 9.94, "gamma": 91.8}}}, "ground_state": {"method": "r²SCAN", "program": "dft", "energy_above_hull_meV_per_atom": 35, "magnetic_order": "none"}, "notes_on_the_results": {"notes": ["As cut, the slab has an electric field inside, from a polar cut or from charge that passes between its sides, and it wasn't relaxed. Another termination of this face needn't have one. Such a field tilts a slab's levels, and makes its energy depend on its thickness. So its figures are unreliable, and none is given as a value.", "The remaining notes are on the crystal's structure and ground state.", "Another structure of this formula, one from the Materials Project in space group P1 too but with its atoms arranged differently, lies 12 meV per atom below the crystal."], "on_the_method": {"known_error": "None applies, since it gives no value."}}, "run_times": {"this_property": ["The learned potential PET-OMat, first guess at the structure, which DFT may not use (41 atoms): 20 s on 4 vCPUs (AMD EPYC).", "The learned potential PET-OMat, screening and relaxations of candidate slabs, 6 runs: from 2.4 min (at most 128 atoms, 1 face) to 11 min (at most 128 atoms, 13 faces) on 16 vCPUs, summing to 28 min.", "r²SCAN single point, 30 runs: from 12 s (41 atoms, 36 k-points) to 21 min (123 atoms, 42 k-points, cell with vacuum) on 16 vCPUs, summing to 3.0 h.", "r²SCAN single point (205 atoms, 28 k-points, cell with vacuum): 11 min on 32 vCPUs (Intel Xeon).", "r²SCAN relaxation in a fixed cell, 2 runs (3 k-points, cell with vacuum, 9 steps): 3.8 min (123 atoms) and 6.1 min (205 atoms) on 16 vCPUs (Intel Xeon).", "r²SCAN single point with band energies, 3 runs: from 16 s (41 atoms, 18 k-points, bands at 1 k-point) to 11 min (205 atoms, 6 k-points, bands at 17 k-points, cell with vacuum) on 16 vCPUs (Intel Xeon), summing to 12 min.", "HSE06 single point with band energies (41 atoms, 12 k-points, bands at 4 k-points): 1.9 min on 16 vCPUs (Intel Xeon).", "HSE06 single point (123 atoms, 2 k-points, cell with vacuum): 5.1 min on 16 vCPUs (Intel Xeon).", "Together these used 70 vCPU-hours.", "These runs were for 9 cuts of its faces together."]}}